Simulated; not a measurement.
{"formula": "La2AgZn6", "space_group": "Fm-3m", "property": "relaxed structure and formation energy", "method": {"name": "r²SCAN", "program": "dft", "known_error": "On alloys and other crystals with few anions or none in our tests, it missed measured formation enthalpies by 0.05 eV per atom and volumes by 1.5% on average. Its competing phases and elements may have used any of our builds. Put on one zero, their energies agreed within 0.13 meV per atom in nine of ten, but about one magnetic run in fifty ended in another state."}, "notes": ["A learned potential took the relaxation's first steps, and DFT finished it. No distortion of lower symmetry was looked for, except any that an order of spins or orbitals brings, so the crystal may be unstable against one.", "The hull is built from a list of measured and predicted phases of these elements, in the same method. Most of those were relaxed by a learned potential and then loosely by DFT, which in a few left the potential's cell as it was.", "In our tests the cohesive energies of 22 transition metals missed by 0.4 eV per atom on average, and a compound carries its elements' errors in proportion.", "The states at the Fermi level are averaged over about 0.1 eV.", "The formation energy is relative to double hcp La, fcc Ag and hcp Zn.", "Our list of phases has no other structure of this formula, so none was compared."], "structure": {"cell": {"a": 9.037}, "sites": [["La", "8c", 0.25, 0.25, 0.25], ["Ag", "4a", 0, 0, 0], ["Zn", "24e", 0.2907, 0, 0]], "relaxed_in": "r²SCAN", "before_relaxation": {"source": "a calculated one from the Alexandria database", "space_group": "Fm-3m", "cell": {"a": 9.107}, "sites": [["La", "8c", 0.25, 0.25, 0.25], ["Ag", "4a", 0, 0, 0], ["Zn", "24e", 0.2897, 0, 0]]}}, "values": {"formation_energy_eV_per_atom": -0.266, "energy_above_hull_meV_per_atom": 94, "cohesive_energy_eV_per_atom": 2.44, "band_gap_eV": 0.0, "states_at_fermi_level_per_eV_per_atom": 0.82, "unenhanced_sommerfeld_coefficient_mJ_per_K2_per_mol_of_atoms": 1.93, "density_g_per_cm3": 7.0, "volume_Å3_per_atom": 20.5, "magnetic_order": "none", "dimensions_of_bonding": 3, "is_polar": false, "nearest_neighbours_Å": {"Ag–Zn": 2.63, "La–Zn": 3.22}, "neighbours": {"La": "12 Zn at 3.22 Å [distorted cuboctahedron]", "Ag": "6 Zn at 2.63 Å [octahedron]", "Zn": "1 Ag at 2.63 Å, 4 Zn at 2.67 Å and 4 La at 3.22 Å"}, "shortest_distances_of_other_pairs_Å": {"La–Ag": 3.91}, "lowest_mixture_of_other_formulas": [{"formula": "LaZn4", "space_group": "Cmcm", "share_of_atoms": 0.833, "formation_energy_eV_per_atom": -0.372, "structure_is_from": "the Materials Project"}, {"formula": "LaAg2", "space_group": "Imma", "share_of_atoms": 0.167, "formation_energy_eV_per_atom": -0.3, "structure_is_from": "the Materials Project"}], "energy_above_that_mixture_meV_per_atom": 94}, "notes_on_the_results": {"notes": ["No lower state came from starting with parallel or opposed spins."]}, "run_times": {"relaxation_and_ground_state": ["The learned potential PET-MAD, first guess at the structure, which DFT may not use (9 atoms): 10 s on 4 vCPUs (AMD EPYC).", "r²SCAN single point, 7 runs (9 atoms): from 4 s (6×6×6 k-mesh, light settings) to 17 s (4×4×4 k-mesh, spin-polarised) on 4 vCPUs, summing to 78 s.", "r²SCAN single point, 2 runs (18 atoms, 108 k-points, spin-polarised, light settings): 15 to 20 s each on 16 vCPUs (Intel Xeon).", "r²SCAN relaxation (9 atoms, 6×6×6 k-mesh, 5 steps): 8 s on 4 vCPUs (AMD EPYC).", "r²SCAN single point with band energies (9 atoms, 6×6×6 k-mesh, bands at 68 k-points): 17 s on 4 vCPUs (Intel Xeon).", "Together these used 17 vCPU-minutes."]}}